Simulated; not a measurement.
{"formula": "HgTe", "space_group": "P3_221", "property": "point defect", "of": {"defect": "interstitial Hg"}, "method": {"name": "DD-RSH-CAM supercell at one k-point, with the atoms held where r²SCAN+rVV10 left them after a search in PBEsol, and corrected for its size", "program": "VASP 6.6.1, with our DFT code for the band gap and the permittivities, and pydefect 0.10.1 for the correction", "known_error": "This sort of defect wasn't checked systematically, but donors' levels deeper than 0.1 eV were 0.4 eV from measured ones on average, and anion vacancies' 0.2 eV."}, "notes": ["Charges from +2 to 0 were calculated, in a supercell of 54 atoms whose images lie 13.0 Å apart. There, at one mean-value k-point, away from Γ, VASP relaxed seven defect structures with PBEsol, and then, with r²SCAN+rVV10, the best at each charge that the defect held. A relaxation stops, often at its first step in the second functional, once it is predicted to gain under 4 meV more in the first or 8 meV in the second, and that gain is counted. One that runs out of steps may have up to 50 meV left. The size correction (after Kumagai and Oba) uses a static permittivity of 28 to 42 by axis.", "Only the nearest neighbours are listed, so longer bonds may be left out.", "A shallow level's depth isn't the hybrid's own, since the model takes its mass and permittivity from the study in r²SCAN.", "The remaining notes are on the crystal's structure and ground state.", "Without spin–orbit coupling, a narrow gap in r²SCAN+rVV10 of a compound of Sb, Te, Hg or Tl can be too wide as well as too narrow."], "caution": "Some of these results are doubtful; see the notes after them.", "structure": {"cell": {"a": 4.558, "c": 10.284}, "sites": [["Hg", "3a", 0.3374, 0, "2/3"], ["Te", "3b", 0.4695, 0, "1/6"]], "relaxed_in": "r²SCAN+rVV10", "starting_structure": "a calculated one from the Materials Project"}, "values": {"host_band_gap_eV": 0.94, "stable_charges": [2, 1, 0], "further_charges_may_be_stable": true, "transition_levels": [{"charges": "+2/+1", "above_valence_band_eV": 0.92, "below_conduction_band_eV": 0.02, "kind": "shallow donor"}, {"charges": "+1/0", "above_valence_band_eV": 0.94, "below_conduction_band_eV": 0.0, "kind": "shallow donor"}]}, "ground_state": {"method": "r²SCAN+rVV10", "program": "our DFT code", "energy_above_hull_meV_per_atom": 9, "magnetic_order": "none"}, "notes_on_the_results": {"notes": ["VASP then ran DD-RSH-CAM on three of the defect's structures and on the perfect cell, with the atoms held. Those are the states that were stable in r²SCAN or might become so, and the hybrid hasn't tested any other charge. The valence-band top is the perfect cell's highest level, moved by r²SCAN's step from its k-point to the true top, and the gap of 0.9 eV is DD-RSH-CAM's by our DFT code. These values leave out spin–orbit coupling, which narrows the ground state's gap by 0.04 eV. DD-RSH-CAM's share of exact exchange falls from 100% at short range to 7% at long range, which is the inverse of the crystal's electronic permittivity, and is half way between at 0.4 Å.", "As the Fermi level rises through the gap, the defect's charge goes from +2 to +1, then 0. (+2/+1) is shallow: no deeper state of its electron was found, and a hydrogen-like model with a calculated band mass of 0.34 free-electron masses binds it by roughly 0.018 eV. (+1/0) is shallow: no deeper state of its electron was found, and a hydrogen-like model with a calculated band mass of 0.34 free-electron masses binds it by under 0.01 eV. No negative state was found to be stable in the gap.", "Counting from the valence-band top, the study from r²SCAN+rVV10's energies, in HSE06's gap of 1.0 eV, has (+2/+1) shallow, about 0.018 eV from the conduction-band bottom by a hydrogen-like model; (+1/0) shallow, under 0.01 eV from the conduction-band bottom by a hydrogen-like model.", "At a charge of +2, it has 2 Te at 2.72 Å and 2 Hg at 3.10 to 3.22 Å, and one Hg atom has moved 1.5 Å away from it.", "No run was made at a negative charge, since the search stops where PBEsol shows no level of the defect's own for more electrons, so such a state isn't ruled out.", "The remaining notes are on the crystal's structure and ground state.", "The crystal lies 9 meV per atom above another structure of this formula, a measured one (COD 1537778) in space group F-43m."]}, "run_times": {"this_property": ["Our DFT code, r²SCAN DFPT permittivity and Born charges with their ground state (6 atoms, 144 k-points, 576-point k-mesh for the density and further k-points of its own for the field's response): 2.8 min on 4 vCPUs (Intel Xeon Gold 6455B).", "Our DFT code, RPA@r²SCAN dielectric matrix at one q-point with its ground state (6 atoms, 4 k-points, 772 empty bands, 150 eV screening cutoff): 10 s on 16 vCPUs (AMD EPYC).", "Our DFT code, DD-RSH-CAM single point (6 atoms, 108 k-points): 52 s on 16 vCPUs (AMD EPYC).", "Our DFT code, DD-RSH-CAM's screened stand-in single point with band energies (6 atoms, 108 k-points, bands at 4 k-points): 86 s on 16 vCPUs (AMD EPYC).", "Our DFT code, r²SCAN single point, 2 runs (6 atoms): 9 s (75 k-points) and 18 s (243 k-points) on 4 vCPUs (Intel Xeon Platinum 8488C).", "Our DFT code, r²SCAN single point with band energies, 3 runs (6 atoms, 144 k-points): from 12 s (bands at 18 k-points) to 29 s (bands at 113 k-points) on 4 vCPUs, summing to 59 s.", "Our DFT code, HSE06 single point with band energies (6 atoms, 108 k-points, bands at 4 k-points): 56 s on 16 vCPUs (AMD EPYC).", "Our DFT code, r²SCAN DFPT Γ-point phonons, permittivity and Born charges with their ground state (6 atoms, 144 k-points, 576-point k-mesh for the density and further k-points of its own for the field's response): 76 s on 16 vCPUs (AMD EPYC).", "pydefect, finite-size charge corrections, 9 runs: 1 to 3 s each on 4 vCPUs (AMD EPYC), summing to 19 s.", "Its runs, timed or not, include those on the perfect crystal, and the semilocal search for the defect's structures."]}}